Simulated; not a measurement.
{"formula": "Ni6IrPd", "space_group": "P4/mmm", "property": "Mössbauer parameters", "of": {"nucleus": "193Ir"}, "method": {"name": "r²SCAN", "program": "dft", "known_error": "These runs use the DFT code's usual PAW data, as the ground state did."}, "notes": ["The hyperfine field rests on the calculated magnetic order, leaves out its orbital and dipolar parts, which can be as large, and isn't given as a value. It has hardly been tested at this nucleus, and may be several times off.", "Spin–orbit coupling is left out, which can move the gradients at and beside Ir. In our tests it moved some heavy elements' by next to nothing, and Bi's in Bi₂Se₃ by over half.", "The gradients are those of the magnetic state, whose order, uneven filling of the orbitals or slight distortion can give a site a gradient or an asymmetry that the structure's symmetry forbids.", "The remaining notes are on the crystal's structure and ground state.", "The magnetic orders were compared without spin–orbit coupling, which is strong on Ir, and can change which is lowest.", "r²SCAN can give a metal moments that are too large, or that the real one lacks, and can choose the wrong order."], "structure": {"cell": {"a": 3.603, "c": 7.209}, "sites": [["Ni", "1a", 0, 0, 0], ["Ni", "1b", 0, 0, 0.5], ["Ni", "4i", 0, 0.5, 0.2463], ["Ir", "1c", 0.5, 0.5, 0], ["Pd", "1d", 0.5, 0.5, 0.5]], "relaxed_in": "r²SCAN", "starting_structure": "a calculated one from the Alexandria database"}, "values": {"sites": {"Ir": {"isomer_shift_mm_per_s": 0.77, "quadrupole_splitting_mm_per_s": -0.25, "Vzz_1e21_V_per_m2": -1.62, "asymmetry": 0, "Vzz_axis": "along c", "contact_hyperfine_field_T": null}}}, "ground_state": {"method": "r²SCAN", "program": "dft", "energy_above_hull_meV_per_atom": 32, "magnetic_order": "ferromagnetic"}, "notes_on_the_results": {"notes": ["The parameters are for atoms at rest. Velocities are for the γ ray of 73 keV. The splitting has the sign of eQVzz, for the ground level's tabulated quadrupole moment Q of +751 mb (Stone, IAEA, INDC(NDS)-0833, 2021).", "At Ir, a coarser mesh of k-points changes the quadrupole splitting by 0.02 mm/s.", "At Ir the calculation gives a contact hyperfine field of −56.6 T, counted as positive along the crystal's net spin moment.", "By Löwdin's projections in the DFT code, Ir's d orbitals hold 8.11 electrons, and dxy + dx²−y² − (dxz + dyz)/2 − dz² is 0.00, with z along the axis of Vzz. These counts move charge from anions to cations, so they compare only between sites with like neighbours, and to about 0.03 electron. A positive imbalance makes Vzz more positive, but uneven p orbitals, which aren't counted, often outweigh it.", "The isomer shift is against Ir metal, from the density at the nucleus by a straight line that is fitted to the measured shifts of 7 sites. So few sites make the known error itself unsure, and five of them are complex ions, which we calculated in salts of our own choice."]}, "run_times": {"this_property": ["r²SCAN single point with electric field gradients (8 atoms, 4,096 k-points, spin-polarised): 83 s on 16 vCPUs (Intel Xeon).", "r²SCAN single point with electric field gradients on a coarser k-mesh as a check, 3 runs (8 atoms, 1,960 k-points, spin-polarised): 90 s to 4.1 min each on 4 vCPUs (Intel Xeon), summing to 9.0 min.", "r²SCAN search for the lowest filling of the orbitals with electric field gradients on a coarser k-mesh as a check (8 atoms, 1,960 k-points, spin-polarised): 3.0 min on 4 vCPUs (Intel Xeon).", "r²SCAN single point (8 atoms, 968 k-points, spin-polarised): 2.1 min on 4 vCPUs (Intel Xeon).", "Together these used 78 vCPU-minutes."]}}